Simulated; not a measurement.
{"formula": "Ir3Si4", "space_group": "Pnma", "property": "vacancy", "of": {"defect": "Ir vacancy", "site": ["Ir", "4c", 0.1763, 0.25, 0.0012], "charge": 0}, "method": {"name": "r²SCAN supercell, relaxed in a fixed cell", "program": "dft", "known_error": "In 25 pure metals the vacancy's energy was 0.3 eV from the measured one on average and up to 1.1 eV off; no alloy or metallic compound was checked, and of magnetic compounds only two oxides, whose O vacancies were 0.3 and 0.9 eV too high."}, "notes": ["It is in a supercell of 112 atoms that repeats every 9.4 Å.", "In the compound the chemical potential of Ir is at most its element's, and wherever it is lower, the vacancy costs less by as much.", "An element's sites are numbered in the order in which the structure lists them.", "The values leave out spin–orbit coupling."], "structure": {"cell": {"a": 18.9, "b": 3.7, "c": 5.809}, "sites": [["Ir", "4c", 0.0314, 0.25, 0.1964], ["Ir", "4c", 0.1763, 0.25, 0.0012], ["Ir", "4c", 0.3262, 0.25, 0.107], ["Si", "4c", 0.1436, 0.25, 0.3884], ["Si", "4c", 0.27, 0.25, 0.7175], ["Si", "4c", 0.4092, 0.25, 0.4226], ["Si", "4c", 0.4503, 0.25, 0.9738]], "relaxed_in": "r²SCAN", "starting_structure": "a calculated one from the Materials Project"}, "values": {"formation_energy_with_its_atom_put_in_its_element_eV": 3.16, "the_same_with_no_atom_moved_eV": 3.71, "element_as": "fcc Ir (space group Fm-3m)", "change_of_net_moment_muB": 0.0}, "ground_state": {"method": "r²SCAN", "program": "dft", "energy_above_hull_meV_per_atom": 0, "magnetic_order": "none"}, "notes_on_the_results": {"notes": ["Of the sites that DFT relaxed, the cheapest is Ir2.", "Relaxing moves the nearest atoms: 6 Si by between 0.24 Å inwards and 0.06 Å outwards.", "A learned potential (PET-OMat) gave DFT its first guesses, and found no other low minimum by pushing the atoms around this vacancy. Also relaxed: Ir1, 0.39 eV higher (its largest move is Ir's 0.28 Å); Ir3, 0.48 eV higher (its largest move is Si's 0.16 Å). That comparison is only on the relaxation's coarser k-points."]}, "run_times": {"this_property": ["Choice of a supercell: 2 s on 16 vCPUs (Intel Xeon).", "The learned potential PET-OMat, relaxations of a supercell with a vacancy (111 atoms, 3 defect positions): 2.2 min on 16 vCPUs (AMD EPYC).", "r²SCAN relaxation in a fixed cell, 4 runs (16 k-points): from 1.9 min (111 atoms, 5 steps) to 2.4 min (111 atoms, 6 steps) on 16 vCPUs (AMD EPYC), summing to 8.7 min.", "r²SCAN single point, 11 runs: from 32 s (28 atoms, 432 k-points) to 6.9 min (111 atoms, 108 k-points) on 16 vCPUs (AMD EPYC), summing to 30 min.", "r²SCAN single point (28 atoms, 64 k-points): 26 s on 4 vCPUs (AMD EPYC).", "Together these used 11 vCPU-hours.", "Its runs, timed or not, include those on the perfect crystal, but not any shared ones behind its element's energy."]}}